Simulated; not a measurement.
{"formula": "AgZnGaS3", "space_group": "Cm", "property": "doping limits", "method": {"name": "r²SCAN supercells of the charged native defects, at one k-point, corrected for their size, and set against HSE06's band edges", "program": "VASP 6.6.1, with our DFT code for the band edges and the permittivity, and pydefect 0.10.1 for the correction", "known_error": "Where two crystals' limits differed by 0.75 eV or more, the one with the lower value had reached the higher measured carrier density in 26 of 26 p-type pairs, mostly against three oxides, and 36 of 47 n-type ones, and in wide gaps the limits can be too hopeful by 0.7 eV or more."}, "notes": ["The limits are from vacancies of Ag, Zn, Ga and S; interstitial Ag, Zn, Ga and S; the antisites S on Ag, S on Zn, S on Ga, Ag on S, Zn on S, Zn on Ag, Ga on S, Ga on Ag, Ga on Zn, Ag on Zn, Ag on Ga and Zn on Ga. Net charges are in brackets, with any spin. With its electrons paired, each is taken at its usual charges, or, if it has none, at growing charges of both signs, up to one that is too great for it, and beyond 4 only as far as its ions' full charges lead. Unpaired electrons are tried where one of those states has a level for them. A listed state needn't be the defect's stable one anywhere in the gap, and at a high charge may include carriers that the host traps beside it. The supercell has 48 atoms, and its images lie 9.5 Å apart. There, at one mean-value k-point, away from Γ, VASP relaxed 136 defect structures with PBEsol, and then, with r²SCAN, each defect's best at each charge that it held. A relaxation stops, often at its first step in the second functional, once it is predicted to gain under 4 meV more in the first or 8 meV in the second, and that gain is counted. One that runs out of steps may have up to 50 meV left. The size correction (after Kumagai and Oba) uses a static permittivity of 8.6 to 9.4 by axis.", "A limit is the Fermi level at which the first of these native defects costs nothing, and says nothing of whether a dopant dissolves or is shallow.", "The remaining notes are on the crystal's structure and ground state.", "r²SCAN puts Cu's and Ag's filled d levels too high, so such a compound's gap is typically 0.6 to 1.1 eV too narrow, and can close."], "structure": {"cell": {"a": 12.933, "b": 3.798, "c": 5.666, "beta": 115.86}, "sites": [["Ag", "2a", 0, 0, 0], ["Zn", "2a", 0.3326, 0, 0.3155], ["Ga", "2a", 0.6638, 0, 0.6643], ["S", "2a", 0.1777, 0, 0.4378], ["S", "2a", 0.4986, 0, 0.6981], ["S", "2a", 0.8182, 0, 0.0662]], "relaxed_in": "r²SCAN", "starting_structure": "a calculated one, made by putting other elements into a structure from the Materials Project or the Crystallography Open Database and relaxing it with the learned potential PET-OMat"}, "values": {"host_band_gap_eV": 1.93, "p_type_limit_above_valence_band_eV": 0.07, "n_type_limit_below_conduction_band_eV": 0.52, "growth_for_these_limits": "the best for each doping"}, "ground_state": {"method": "r²SCAN", "program": "our DFT code", "energy_above_hull_meV_per_atom": 22, "magnetic_order": "none"}, "notes_on_the_results": {"notes": ["Aligned by the mean electrostatic potential, HSE06's valence-band top lies 0.47 eV below r²SCAN's, and its conduction-band bottom 0.21 eV above r²SCAN's, whose gap is 1.25 eV with the supercell's settings. The chemical potentials are bounded by the crystal's competing phases, calculated in our DFT code with r²SCAN at 0 K. Any lower form of its own formula is ignored. These energies put the crystal 22 meV per atom above its competing phases of other formulas, which is within the functional's error, so it is taken as level with them, which narrows the chemical potentials' range or fixes them.", "p-type limit: 0.07 eV, counted from the valence-band top into the gap. With the Fermi level there, Ga on Zn (+) costs nothing. By HSE06's edges that is too near the edge to tell whether p-type doping is hindered. This is with chemical potentials, counted from the elements at 0 K, of −0.17 eV for Ag, −1.93 eV for Zn, −2.29 eV for Ga and −0.04 eV for S, in equilibrium with solid ZnS from the Materials Project, solid AgGaS₂ from the Materials Project, solid AgS₂ (structure by analogy) and solid Ag₂S from the Materials Project. The limit depends on how stable solid AgS₂ really is, for which only a predicted structure was used.", "In that growth, with the Fermi level at the valence-band top, the formation energies, in the order in which the donors would pin it, are −0.07 eV for Ga on Zn (+), 0.03 eV for Zn on Ag (+), 0.71 eV for Ga on Ag (2+), 0.76 eV for interstitial Ag (+), 1.54 eV for the S vacancy (2+), 1.76 eV for interstitial Zn (2+), 2.92 eV for Ag on S (3+), 3.22 eV for interstitial Ga (3+), 2.40 eV for S on Zn (2+), 2.61 eV for Ag on S (2+, spin 1/2), 4.47 eV for Ga on S (3+), 1.56 eV for S on Ga (+), 3.28 eV for interstitial Ga (2+, spin 1/2), 3.69 eV for Zn on S (2+), 1.98 eV for Ga on Ag (+, spin 1/2), 2.26 eV for Ag on S (+), 4.76 eV for Ga on S (2+, spin 1/2), 2.40 eV for S on Ag (+), 2.42 eV for S on Zn (+, spin 1/2), 2.72 eV for the S vacancy (+, spin 1/2), 3.15 eV for interstitial Ga (+), 3.36 eV for interstitial Zn (+, spin 1/2), 4.32 eV for Zn on S (+, spin 1/2) and 4.39 eV for Ga on S (+). Where a defect costs more at a greater charge, by these energies it never takes that charge with the Fermi level in the gap. Ga on Zn (+) has 4 S at 2.25 to 2.34 Å, where Zn had 4 S at 2.29 to 2.39 Å.", "n-type limit: 0.52 eV, counted from the conduction-band bottom into the gap. With the Fermi level there, Zn on Ga (−) costs nothing. This is with chemical potentials, counted from the elements at 0 K, of 0.00 eV for Ag, −1.17 eV for Zn, −0.94 eV for Ga and −0.80 eV for S, in equilibrium with elemental Ag, solid ZnS from the Materials Project, solid AgGaS₂ from the Materials Project and solid ZnGa₂S₄ from the Materials Project.", "In that growth, with the Fermi level at the conduction-band bottom, the formation energies, in the order in which the acceptors would pin it, are −0.52 eV for Zn on Ga (−), −0.47 eV for the Ag vacancy (−), −0.32 eV for Ag on Zn (−), −0.43 eV for the Zn vacancy (2−), 0.00 eV for Ag on Ga (2−), 0.72 eV for the Ga vacancy (3−), 1.08 eV for the Ga vacancy (2−, spin 1/2), 0.68 eV for the Zn vacancy (−, spin 1/2), 1.43 eV for the S vacancy (2−), 0.81 eV for Ag on Ga (−, spin 1/2), 2.87 eV for Ga on S (3−), 4.64 eV for Zn on S (4−), 3.75 eV for Ag on S (3−), 1.25 eV for the S vacancy (−, spin 1/2), 5.03 eV for Ag on S (4−, spin 1/2), 4.31 eV for Zn on S (3−, spin 1/2), 3.00 eV for interstitial S (2−), 3.27 eV for Ag on S (2−, spin 1/2), 3.40 eV for Ga on S (2−, spin 1/2), 1.76 eV for Ga on Zn (−), 4.01 eV for Zn on S (2−), 2.45 eV for Ag on S (−), 2.75 eV for Ga on S (−), 3.36 eV for interstitial S (−, spin 1/2) and 3.75 eV for Zn on S (−, spin 1/2). Where a defect costs more at a greater charge, by these energies it never takes that charge with the Fermi level in the gap. Zn on Ga (−) has 4 S at 2.26 to 2.38 Å, where Ga had 4 S at 2.23 to 2.34 Å.", "S on Ag (3+), S on Ag (2+), S on Zn (4+), S on Zn (3+), S on Ga (3+), S on Ga (2+), Zn on S (4+), Zn on S (3+), Ga on S (5+) and Ga on S (4+) are left out, since each doesn't hold that charge here, and takes electrons from the valence band or from distant atoms. Whether a defect holds a charge was tested only in PBEsol or r²SCAN, so a state that is left out might be held with the Fermi level between r²SCAN's band edge and HSE06's. The p-type limit lies beyond r²SCAN's own band edge, so such a state could pin the Fermi level sooner. A hole or an electron in a wide orbital that is made of a band's own states is taken to move with that band's edge from r²SCAN to HSE06. The formation energies above include that change, which is 0.47 eV for S on Zn (+, spin 1/2)."]}, "run_times": {"this_property": ["Our DFT code, r²SCAN single point (6 atoms, 64 k-points): 4 s on 4 vCPUs (AMD EPYC 9R45).", "Our DFT code, HSE06 single point with band energies (6 atoms, 135 k-points, bands at 1 k-point): 69 s on 16 vCPUs (Intel Xeon).", "Our DFT code, r²SCAN single point with band energies (6 atoms, 135 k-points, bands at 4 k-points): 13 s on 4 vCPUs (Intel Xeon).", "Our DFT code, r²SCAN DFPT Γ-point phonons, permittivity and Born charges with their ground state (6 atoms, 200 k-points, 1,372-point k-mesh for the density and further k-points of its own for the field's response): 49 s on 16 vCPUs (AMD EPYC).", "pydefect, finite-size charge corrections, 185 runs: 1 to 3 s each on 4 vCPUs, summing to 6.3 min.", "Its runs, timed or not, include those on the perfect crystal, and any on an element, but not those behind its hull of competing phases."]}}